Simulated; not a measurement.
{"defect": "a regular Ga atom, as a place where a carrier may trap itself", "place": "5.2 Å into the amorphous InGa₃Zn₂O₈ from interface 2, amorphous InGa₃Zn₂O₈ over amorphous HfO₂", "stack": "amorphous HfO₂ on amorphous InGa₃Zn₂O₈", "series": ["regular sites of one stack as traps, in a stack of amorphous HfO₂ on amorphous InGa₃Zn₂O₈"], "model": "The clean cell has 260 atoms and is 11.0 × 11.0 Å in the plane. It repeats 14 Å of amorphous InGa₃Zn₂O₈ and 12 Å of amorphous HfO₂, with no vacuum. The periodic stack has 14 Å of amorphous InGa₃Zn₂O₈ and 12 Å of amorphous HfO₂, with two abrupt interfaces and no hydrogen. Both glasses were melted and quenched together, with walls to keep their cations from mixing, on the learned potential NEP89, and then annealed on the learned potential PET-MAD, while a restraint kept the layers from polarising along the normal. This one was chosen from 8 that r²SCAN relaxed, by their energies, gaps, built-in fields and odd coordinations. It was quenched as InGaZnO₄, and Ga then replaced half of the In, evenly in depth and on the sites with fewer neighbours. r²SCAN aged it by keeping whichever of 601 local disturbances lowered it, and relaxed its atoms and its period at a fixed area. The glass rearranged on that replacement, with atoms moving by up to 2.3 Å, so a site may have other neighbours than in the InGaZnO₄ stack. It is one model of many possible local structures.", "method": "Plane-wave PAW DFT in our DFT code, with waves that fade out about a cutoff of 510 eV and end at 561, the one k-point (¼, ¼, ¼) and 0.01 eV of Gaussian smearing. The meta-GGA r²SCAN and the screened hybrid HSE06 each relaxed all the atoms, at a fixed lattice. The learned potential PET-MAD, which knows no charge, relaxed 40 starts near this site and proposed 11 forms. Rough neutral single points, and then the relaxed states' orbitals, suggested which charges could be stable with the Fermi level between about 0.0 and 3.1 eV on HSE06's scale below. No charge past ±4 was tried, nor past ±2 in a cell that differs from the clean one only by an O atom or an added H. r²SCAN relaxed the likeliest forms, and some that were built by rule, with the charge 0 or −1. In each charge that it held, it also relaxed any new form among the lowest two that another learned potential found from those forms and 32 or more distortions. That search had two rounds, whose starts and forms are counted together, repeats included. The second had more and other distortions, and handed up to twice as many forms to r²SCAN. HSE06 relaxed the lowest of them and further starts, with the charge 0 or −1. Each charge's lowest state was then solved again, in every functional, with a free spin and a search for lower electronic states. A charge counts only if it stays at the defect. Its periodic images are removed by this study's own solution of Komsa and Pasquarello's model, with a Gaussian charge and a fitted dipole between layers of calculated permittivity, lined up at the far atoms. As a check, HSE06 relaxed each state again in a cell of twice the area, without that search. A layer's band edges are calculated apart, in the same functional on a k-mesh, and lined up by the potential at its inner atoms. They are the bulk material's, and lack a thin layer's confinement, though a monolayer's are those of the lone sheet. A crystal's have r²SCAN's shift from spin–orbit coupling, which nothing else has, and a glass's lie in the tails of its bands. No energy has vibrations or temperature.", "known_errors": "Against 10 measured levels of dangling bonds at Si and SiC under SiO₂, HSE06 was 0.58 eV off on average (28% of the gap). That failed our check, as it did no better between like cases than predicting no change. On Si its +1/0 levels were on average 0.31 eV too low (28%), and its 0/−1 levels 0.13 eV too high (12%). On SiC those of a C adatom over a second-layer C, which may not be the measured centre, were 2.01 eV too high (62%). Against 46 measured levels of main-group defects in bulk crystals, placed in the middle of such stacks' channels, HSE06 gave a value for 43, and was 0.13 eV off on average (7% of the gap). That missed our marks, but beat predicting no change between like cases. Against 24 measured levels of transition metals placed likewise, HSE06 was 0.18 eV off on average (13% of the gap). That passed our check. Against 9 measured levels in insulators, which are less surely assigned, HSE06 gave a value for 7, and was 0.54 eV off on average (8% of the insulator's calculated gap), mostly too low. That missed our marks, but beat predicting no change between like cases. Against 36 measured valence offsets at insulators, HSE06 was 0.73 eV off on average (36% of their size), mostly too low. That missed our marks, but beat predicting no change between like cases. HSE06's isotropic hyperfine couplings were a median of 22% from 9 measured ones. That missed our marks, but beat predicting no change between like cases. A 4×4 k-mesh moved r²SCAN's formation energies of seven defects by up to 0.03 eV (about 1%) in a stack on Si that is 12 Å wide, and a Si vacancy's by 0.18 eV (about 5%) in one of 11 Å. The search for forms had one round unless the method says two, and it can miss a lower one, above all in a glass. After one round, a harder search put some charge over 0.1 eV lower in r²SCAN in 18 of 70 random defects, by 0.55 eV on average (19% of those formation energies) and up to 1.3. After two, a third round did so in 8 of 50 others, by 0.47 eV on average (23% of those formation energies) and up to 1.0. A state with fewer than two unpaired electrons had our DFT code's light search for lower electronic states, and its standard one lowered none of 180 such states. In 139 defects, VASP's r²SCAN levels on the same structures differed by 0.02 eV on average (0.8% of the first layer's HSE06 gap).", "notes": ["The clean stack has this site as it stands, so the formation energies are only those of charging or reshaping it.", "None of the other charges that were tried gave HSE06 a deep level in that range. This cell can't show a shallow level.", "In HSE06 the valence band of amorphous HfO₂ reaches into the gap of amorphous InGa₃Zn₂O₈, to 0.22 eV, so a level or a Fermi level under that lies in that band."], "conventions": "Edges, levels and orbitals count from each functional's own valence edge of amorphous InGa₃Zn₂O₈, where that layer comes nearest to the defect. A formation energy has the Fermi level there. Atoms keep their numbers in the clean stack. The near atoms' places count from the defect's centre, with z across the layers. Each is at its periodic image nearest that, so a bond may cross the cell's edge. An IAO charge is an atom's charge in our DFT code's intrinsic atomic orbitals.", "the_site_in_the_clean_stack_in_HSE06": {"atoms": [{"atom": "Ga22", "bonds_angstrom": ["O 1.845", "O 1.860", "O 1.865", "O 1.953"], "bond_angles_degrees": [86.2, 90.4, 112.0, 114.2, 116.9, 132.5], "iao_charge": 1.06}]}, "band_edges_eV": {"HSE06": {"amorphous InGa₃Zn₂O₈": {"valence": 0.0, "conduction": 2.86}, "amorphous HfO₂": {"valence": 0.22, "conduction": 5.77}}, "HISS": {"amorphous InGa₃Zn₂O₈": {"valence": 0.0, "conduction": 3.81}, "amorphous HfO₂": {"valence": 0.29, "conduction": 6.65}}, "TASK": {"amorphous InGa₃Zn₂O₈": {"valence": 0.0, "conduction": 2.71}, "amorphous HfO₂": {"valence": 0.06, "conduction": 5.38}}, "r²SCAN": {"amorphous InGa₃Zn₂O₈": {"valence": 0.0, "conduction": 1.71}, "amorphous HfO₂": {"valence": 0.08, "conduction": 4.53}}}, "lowest held charges as the Fermi level rises through the gap of amorphous InGa₃Zn₂O₈": {"HSE06": ["0"], "HISS": ["0"], "TASK": ["0"], "r²SCAN": ["0"]}, "charge_states": [{"charge": "0", "formation_energy_eV": {"HSE06": 0.0, "HISS": 0.0, "r²SCAN": 0.0}, "in_HSE06": {"net_spin_moment_mu_B": 0, "atoms": [{"atom": "Ga22", "bonds_angstrom": {"O69": 1.844, "O101": 1.86, "O123": 1.864, "O228": 1.953}, "bond_angles_degrees": [86.2, 90.4, 112.0, 114.2, 116.9, 132.4], "iao_charge": 1.06, "iao_charge_in_the_clean_stack": 1.06}], "largest_move_of_a_host_atom_angstrom": {"within 5 Å": 0.0, "beyond": 0.01}, "included_correction_for_periodic_images_eV": 0.0, "near_atoms_angstrom": {"Ga22": [0.0, 0.0, 0.0], "O69": [-1.57, -0.77, -0.59], "O101": [0.62, -0.53, 1.67], "O123": [0.02, 1.84, -0.28], "O228": [0.76, -0.14, -1.79], "O68": [2.44, 1.38, 0.56], "Zn43": [-0.84, -1.21, -2.46], "Zn45": [1.61, -2.15, 1.01], "O245": [0.23, -3.1, 0.13], "Ga16": [-0.7, 2.97, 0.97], "In38": [0.01, 1.71, -2.71], "Ga40": [1.98, 2.82, -0.45], "O215": [3.15, -1.49, -0.06], "Ga36": [-3.3, -0.98, -1.27], "Ga3": [0.76, -0.39, 3.61], "O260": [-1.4, 2.36, 2.55], "Ga18": [3.76, 0.14, 0.4]}}, "change of HSE06's formation energy in a cell of twice the area, eV": 0.0}], "charges_tried_and_not_held": {"HSE06": {"−1": "an electron lay in the stack's own empty states, wholly or in part"}, "r²SCAN": {"−1": "an electron lay in the stack's own empty states, wholly or in part"}}, "run_times": ["r²SCAN relaxation in our DFT code (260 atoms): 227 s on 16 vCPUs (AMD EPYC).", "search of the defect's forms with the learned potential PET-MAD, 2 runs (260 atoms): 116 to 207 s each on 16 vCPUs (AMD EPYC, Intel Xeon).", "r²SCAN single point with a search for lower states in our DFT code (260 atoms): 201 s on 32 vCPUs (AMD EPYC).", "r²SCAN rough single points on the proposed forms in our DFT code, 4 runs (260 atoms): 65 to 303 s each on 16 vCPUs (AMD EPYC 9755, Intel Xeon 6975P-C).", "r²SCAN relaxation in our DFT code, 5 runs (260 atoms): 14 to 26 s each on one H100.", "relaxations with a learned potential, and not DFT, 2 runs (260 atoms): 8 to 13 s each on one shared H100.", "r²SCAN single point with a search for lower states in our DFT code (260 atoms): 18 s on one H100.", "HSE06 relaxation in our DFT code (260 atoms): 405 s on 32 vCPUs (AMD EPYC).", "HSE06 single point with a search for lower states in our DFT code (260 atoms): 1,134 s on 32 vCPUs (AMD EPYC).", "HSE06 relaxation in our DFT code, 3 runs (260 to 520 atoms): 22 to 45 s each on one H100.", "HSE06 single point with a search for lower states in our DFT code (260 atoms): 64 s on one H100.", "HISS single point with a search for lower states in our DFT code (260 atoms): 86 s on one H100.", "HISS single point with a search for lower states in our DFT code (260 atoms): 1,857 s on 32 vCPUs (Intel Xeon).", "TASK single point with a search for lower states in our DFT code (260 atoms): 35 s on one H100.", "TASK single point with a search for lower states in our DFT code (260 atoms): 219 s on 32 vCPUs (AMD EPYC).", "HSE06 relaxation in our DFT code (520 atoms): 54 s on one H200."]}